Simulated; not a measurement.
{"material": "amorphous SiO₂/largely crystalline HfO₂ with an oxide layer of 50% Bi and 50% Ca", "family": "dipole layers between amorphous silica and largely crystalline hafnia", "design": {"dopant": "Ca", "codopant": "Bi", "share": 50}, "added_cations_1e14_per_cm2": {"Bi": 3.63, "Ca": 3.63}, "method": "Learned potentials made this structure. NEP89 quenched the two films, and PET-MAD relaxed them, and then, with every mass set to 25 u, melted the middle of the stack at 5000 K, held it at 3200 K for 4.5 ps, cooled it to 1400 K in 9 ps and then to 100 K, and relaxed it. r²SCAN at 500 eV (PAW, Γ point, dipole correction) then relaxed it for up to 12 steps, towards 0.12 eV/Å. Atoms tagged 0 stayed where the potentials put them, and those tagged 2 moved as one body. The undoped stacks' and crystalline oxides' values were calculated beforehand in the DFT code, with the same PAW files. A threshold shift is the vacuum step of a blank, which is the same stack with a layer of HfO₂, less this stack's.", "check_against_measurements": "This method missed its check: for six elements, differences between mean shifts were 0.32 V off, where 0.25 was allowed and predicting no change gives 0.44. That supports a large change's direction, and not its size. The other quantities are unchecked. No measured shift was compared for Bi. No measured shift was compared for Ca.", "limits": "There is no silicon channel, gate metal or fixed charge, and the layer was put at the interface by hand. The potentials have no explicit long-range electrostatics. PET-MAD's energies favour large dipoles more than r²SCAN's do, so it probably exaggerates differences between layers. The slab's free faces can set its gap. The melt's height is fixed by an assumed volume for each oxide, which the added thickness mostly repeats.", "note": "This is one small glass. Its step scatters from glass to glass by 0.6 to 1.2 V, depending on the layer, so only the mean of many is a prediction. A state's shares are as the DFT code divides it among the atoms, and another division would give other shares.", "zero_of_the_shifts": "The blank only adds HfO₂ to HfO₂, which should shift nothing, yet its vacuum step lies 0.26 ± 0.05 V from that of the stack with no layer, for an unknown cause. So the zero of these shifts is unsure by about that much, and those from the blank were mostly more negative than the measured ones.", "threshold_shift_of_all_cells_V": {"mean": -0.897, "standard_error": 0.081, "cells": 127, "mean_from_the_stack_with_no_layer": -0.626}, "r2SCAN": {"vacuum_step_hafnia_less_silica_eV": -0.414, "slab_gap_eV": 3.968, "highest_filled_state_shares": {"O": 0.96, "Si": 0.0, "Hf": 0.03, "Ca": 0.01, "Bi": 0.0}, "lowest_empty_state_shares": {"O": 0.42, "Si": 0.0, "Hf": 0.58, "Ca": 0.0, "Bi": 0.0}, "threshold_shift_V": -1.261, "largest_force_left_eV_per_angstrom": 0.114, "dopants": {"Bi": {"effective_coordination_number": 3.89, "oxygen_bond_angstrom": 2.209, "share_of_its_oxygens_on_Si": 0.86, "share_of_its_oxygens_on_Hf": 0.21}, "Ca": {"effective_coordination_number": 5.12, "oxygen_bond_angstrom": 2.351, "share_of_its_oxygens_on_Si": 0.8, "share_of_its_oxygens_on_Hf": 0.55}}, "Si_O_Si_bridges": 36, "oxygens_on_one_Si": 24, "O_O_bonds": 0}, "structure_from_the_learned_potentials": {"cell_angstrom": [10.5, 10.5, 29.0], "elements": "O O O Si O O O Si Si Si O O O O Si O O O O O O O O O O Si Si O O O Si Si O Si O O Si O O O Si Si Si O Si O O Si O O O O O O O O Si O Si O O Si Si O Si O Si Si O Si O O O Hf O O Hf O O Hf O O O Hf O O Hf Hf Hf O O Hf Hf O O O Hf Hf O O O O O O O Hf O Hf Hf Hf O O O O O O O Hf O O Hf O O Hf O Hf O O O Hf Hf O Hf O O O O O O O O Hf Hf O O O Ca O O Bi Bi Ca O O Ca O Bi Bi Ca O O O", "tags": "100111011010110110000010100110101110001000001010011100100010110000110111221221111112122221112211212222122111121212221111221121111111212112222121111111111111111111", "positions_angstrom": [[7.627, 5.241, 13.675], [8.244, 7.063, 5.058], [1.873, 1.411, 6.877], [4.029, 2.055, 10.316], [0.574, 8.174, 13.8], [2.826, 5.848, 9.672], [1.326, 9.439, 7.146], [3.558, 7.253, 15.955], [9.574, 2.496, 9.494], [7.905, 9.722, 8.353], [4.595, 1.728, 16.322], [9.821, 8.393, 6.336], [0.982, 5.591, 13.292], [2.8, 1.52, 11.21], [4.308, 3.884, 6.266], [2.863, 9.532, 12.61], [5.519, 1.471, 10.642], [9.495, 9.501, 8.683], [7.973, 9.884, 5.142], [5.726, 4.216, 5.543], [7.394, 2.097, 5.41], [3.8, 10.243, 7.371], [1.179, 2.915, 12.922], [7.485, 3.846, 7.459], [7.714, 6.114, 9.226], [7.238, 3.66, 5.847], [0.405, 1.994, 6.626], [0.333, 2.396, 10.473], [5.381, 5.545, 10.027], [1.698, 5.361, 7.613], [8.788, 0.703, 15.468], [2.68, 9.256, 7.994], [3.917, 3.645, 10.515], [2.796, 8.721, 11.186], [8.237, 1.722, 10.069], [7.784, 0.582, 7.472], [1.443, 4.853, 6.082], [3.001, 4.612, 5.572], [7.284, 0.164, 12.12], [8.394, 4.509, 5.068], [8.338, 4.94, 8.317], [3.43, 1.327, 7.267], [1.965, 6.646, 8.552], [0.536, 7.417, 8.609], [5.838, 0.711, 16.102], [4.382, 4.26, 7.87], [9.202, 4.08, 9.397], [0.031, 8.687, 7.739], [7.431, 8.528, 7.315], [2.529, 9.431, 9.672], [4.302, 8.102, 11.178], [5.047, 9.9, 15.497], [0.649, 3.451, 5.99], [0.347, 5.81, 5.279], [6.989, 9.954, 9.643], [4.195, 2.248, 6.179], [9.213, 5.822, 5.594], [9.158, 5.789, 7.221], [7.012, 0.783, 10.703], [9.852, 1.128, 5.746], [9.487, 2.146, 15.751], [1.259, 1.874, 11.7], [8.248, 0.815, 5.919], [3.086, 7.684, 7.933], [8.273, 8.459, 5.899], [10.147, 2.132, 8.022], [0.64, 7.028, 12.624], [4.099, 4.814, 9.422], [3.798, 1.894, 8.739], [7.772, 6.381, 14.842], [9.641, 6.977, 11.978], [2.531, 6.017, 15.766], [9.292, 1.056, 21.666], [5.368, 9.893, 22.367], [0.273, 3.941, 18.262], [4.094, 2.75, 23.565], [5.568, 6.213, 22.054], [9.755, 1.683, 18.448], [9.687, 7.936, 21.199], [2.966, 10.49, 16.654], [3.102, 4.399, 18.357], [2.259, 6.617, 20.037], [6.28, 0.201, 17.586], [2.988, 7.776, 23.311], [0.629, 0.43, 12.104], [1.2, 4.426, 21.872], [5.462, 2.68, 22.024], [7.922, 1.013, 23.203], [0.53, 6.422, 21.854], [7.472, 7.938, 14.282], [8.528, 9.864, 19.734], [0.625, 2.324, 17.056], [2.748, 4.429, 23.174], [3.549, 9.73, 23.76], [9.087, 3.708, 21.3], [7.448, 6.875, 21.058], [0.129, 2.624, 22.131], [1.193, 10.133, 13.795], [6.167, 8.161, 22.856], [7.016, 6.001, 23.552], [3.954, 4.333, 21.529], [6.482, 4.399, 21.647], [7.32, 2.296, 19.43], [8.882, 9.534, 23.165], [1.293, 8.371, 22.402], [4.376, 2.976, 17.992], [1.553, 2.557, 20.318], [6.798, 0.352, 19.522], [1.654, 4.584, 19.637], [8.143, 7.635, 22.726], [1.165, 3.66, 15.6], [9.29, 2.683, 23.684], [2.527, 1.728, 17.907], [1.617, 2.759, 23.737], [1.718, 6.184, 23.615], [1.272, 0.767, 22.196], [0.903, 10.207, 19.868], [10.004, 10.033, 18.305], [7.161, 1.018, 15.202], [7.242, 7.664, 18.374], [10.379, 9.863, 21.603], [4.021, 7.803, 21.653], [10.096, 8.01, 18.159], [8.865, 3.455, 19.294], [6.305, 0.07, 23.942], [8.799, 7.052, 19.453], [8.037, 5.211, 18.734], [4.452, 7.309, 14.588], [6.927, 7.497, 11.515], [3.831, 7.788, 19.554], [6.184, 5.938, 18.011], [3.274, 9.731, 18.685], [8.054, 4.327, 23.05], [8.746, 10.103, 16.663], [6.585, 0.952, 21.638], [5.875, 4.062, 17.529], [10.338, 5.687, 20.062], [6.815, 2.766, 23.533], [9.446, 6.059, 23.062], [3.971, 0.954, 21.689], [4.173, 6.041, 23.573], [2.693, 0.917, 19.86], [2.847, 1.149, 23.335], [4.609, 1.895, 19.612], [5.493, 9.504, 20.31], [2.556, 8.569, 16.066], [8.681, 9.051, 12.689], [0.911, 0.141, 16.942], [2.348, 0.725, 14.903], [7.978, 5.662, 11.523], [5.244, 8.781, 13.348], [6.936, 8.634, 16.483], [6.734, 6.312, 16.084], [5.177, 6.362, 19.801], [0.524, 7.173, 16.181], [9.283, 6.13, 15.374], [5.849, 7.514, 9.676], [2.486, 4.345, 14.187], [9.754, 4.062, 14.379], [9.63, 0.001, 14.27], [4.396, 7.221, 17.403], [1.632, 7.585, 11.436]]}, "structure_after_r2SCAN": {"cell_angstrom": [10.5, 10.5, 29.0], "elements": "O O O Si O O O Si Si Si O O O O Si O O O O O O O O O O Si Si O O O Si Si O Si O O Si O O O Si Si Si O Si O O Si O O O O O O O O Si O Si O O Si Si O Si O Si Si O Si O O O Hf O O Hf O O Hf O O O Hf O O Hf Hf Hf O O Hf Hf O O O Hf Hf O O O O O O O Hf O Hf Hf Hf O O O O O O O Hf O O Hf O O Hf O Hf O O O Hf Hf O Hf O O O O O O O O Hf Hf O O O Ca O O Bi Bi Ca O O Ca O Bi Bi Ca O O O", "tags": "100111011010110110000010100110101110001000001010011100100010110000110111221221111112122221112211212222122111121212221111221121111111212112222121111111111111111111", "positions_angstrom": [[7.698, 5.272, 13.606], [8.244, 7.063, 5.058], [1.873, 1.411, 6.877], [4.091, 2.068, 10.304], [0.609, 8.224, 13.704], [2.811, 5.833, 9.669], [1.326, 9.439, 7.146], [3.704, 7.295, 15.851], [9.636, 2.515, 9.504], [7.905, 9.722, 8.353], [4.739, 1.804, 16.115], [9.821, 8.393, 6.336], [1.073, 5.65, 13.22], [2.895, 1.523, 11.226], [4.308, 3.884, 6.266], [2.904, 9.537, 12.561], [5.6, 1.526, 10.6], [9.495, 9.501, 8.683], [7.973, 9.884, 5.142], [5.726, 4.216, 5.543], [7.394, 2.097, 5.41], [3.8, 10.243, 7.371], [1.247, 3.004, 12.841], [7.485, 3.846, 7.459], [7.692, 6.116, 9.186], [7.238, 3.66, 5.847], [0.405, 1.994, 6.626], [0.447, 2.447, 10.413], [5.372, 5.575, 10.008], [1.698, 5.361, 7.613], [8.911, 0.777, 15.351], [2.68, 9.256, 7.994], [3.952, 3.654, 10.503], [2.83, 8.747, 11.14], [8.329, 1.709, 10.093], [7.784, 0.582, 7.472], [1.443, 4.853, 6.082], [3.001, 4.612, 5.572], [7.325, 0.174, 12.111], [8.394, 4.509, 5.068], [8.338, 4.94, 8.317], [3.43, 1.327, 7.267], [1.965, 6.646, 8.552], [0.536, 7.417, 8.609], [5.975, 0.782, 15.926], [4.382, 4.26, 7.87], [9.212, 4.087, 9.393], [0.031, 8.687, 7.739], [7.431, 8.528, 7.315], [2.528, 9.471, 9.647], [4.329, 8.132, 11.094], [5.197, 9.948, 15.347], [0.649, 3.451, 5.99], [0.347, 5.81, 5.279], [7.006, 9.972, 9.644], [4.195, 2.248, 6.179], [9.213, 5.822, 5.594], [9.158, 5.789, 7.221], [7.07, 0.802, 10.697], [9.852, 1.128, 5.746], [9.632, 2.206, 15.63], [1.35, 1.922, 11.664], [8.248, 0.815, 5.919], [3.086, 7.684, 7.933], [8.273, 8.459, 5.899], [10.147, 2.132, 8.022], [0.684, 7.064, 12.548], [4.099, 4.827, 9.416], [3.798, 1.894, 8.739], [7.872, 6.432, 14.747], [9.688, 6.998, 11.897], [2.67, 6.062, 15.666], [9.575, 1.128, 21.524], [5.652, 9.964, 22.225], [0.504, 3.978, 18.14], [4.378, 2.822, 23.422], [5.851, 6.285, 21.912], [9.93, 1.743, 18.29], [9.959, 8.022, 21.037], [3.123, 10.534, 16.514], [3.329, 4.461, 18.209], [2.512, 6.676, 19.95], [6.413, 0.299, 17.416], [3.271, 7.847, 23.168], [0.708, 0.489, 12.062], [1.483, 4.498, 21.729], [5.745, 2.752, 21.882], [8.205, 1.085, 23.06], [0.814, 6.494, 21.712], [7.574, 7.985, 14.177], [8.669, 9.952, 19.541], [0.807, 2.369, 16.92], [3.031, 4.501, 23.031], [3.832, 9.802, 23.617], [9.37, 3.775, 21.158], [7.724, 6.934, 20.92], [0.413, 2.696, 21.989], [1.289, 10.186, 13.755], [6.451, 8.233, 22.714], [7.3, 6.072, 23.409], [4.238, 4.405, 21.386], [6.766, 4.47, 21.505], [7.527, 2.392, 19.354], [9.165, 9.606, 23.022], [1.577, 8.442, 22.259], [4.563, 3.02, 17.806], [1.807, 2.62, 20.178], [6.953, 0.465, 19.36], [1.884, 4.644, 19.496], [8.426, 7.706, 22.583], [1.305, 3.729, 15.481], [9.574, 2.755, 23.542], [2.7, 1.759, 17.766], [1.9, 2.831, 23.594], [2.002, 6.256, 23.473], [1.555, 0.839, 22.054], [1.093, 10.303, 19.699], [10.166, 10.099, 18.167], [7.299, 1.093, 15.038], [7.464, 7.671, 18.233], [10.663, 9.935, 21.46], [4.305, 7.875, 21.51], [10.296, 8.083, 17.999], [9.089, 3.511, 19.169], [6.589, 0.142, 23.8], [9.041, 7.1, 19.313], [8.258, 5.254, 18.606], [4.587, 7.321, 14.474], [6.949, 7.523, 11.455], [4.068, 7.856, 19.43], [6.401, 5.946, 17.919], [3.457, 9.778, 18.539], [8.337, 4.398, 22.907], [8.868, 10.185, 16.55], [6.868, 1.023, 21.495], [6.11, 4.059, 17.42], [10.59, 5.761, 19.914], [7.099, 2.837, 23.39], [9.73, 6.131, 22.919], [4.255, 1.025, 21.546], [4.456, 6.113, 23.431], [2.926, 0.967, 19.726], [3.131, 1.221, 23.193], [4.839, 1.896, 19.388], [5.69, 9.587, 20.15], [2.706, 8.618, 15.914], [8.801, 9.099, 12.626], [1.062, 0.179, 16.757], [2.501, 0.803, 14.769], [8.01, 5.695, 11.491], [5.366, 8.811, 13.27], [7.072, 8.696, 16.408], [6.834, 6.361, 15.971], [5.416, 6.426, 19.674], [0.661, 7.22, 16.04], [9.39, 6.19, 15.252], [5.851, 7.53, 9.635], [2.618, 4.42, 14.077], [9.88, 4.11, 14.286], [9.728, 0.053, 14.158], [4.559, 7.281, 17.282], [1.664, 7.615, 11.348]]}, "run_times": ["melt and quench of 2 cells with the learned potential PET-MAD, 64 runs (162 atoms): 3,067 to 6,773 s each on 4 vCPUs (AMD EPYC, Intel Xeon).", "r²SCAN relaxation, 128 runs (162 atoms): 112 to 903 s each on 16 vCPUs (AMD EPYC, Intel Xeon).", "HSE06 single point, 4 runs (162 atoms): 463 to 796 s each on 16 vCPUs (AMD EPYC)."]}